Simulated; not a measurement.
{"material": "amorphous Ti₀.₆Zn₀.₄O₁.₆ on GaN", "family": "amorphous insulators on GaN and silicon carbide", "design": {"channel": "GaN", "host": "Ti", "guest": "Zn", "share": 0.4, "nitrogen": 0}, "what": "one cell of amorphous Ti₀.₆Zn₀.₄O₁.₆", "formula": "Ti27Zn18O72", "method": "Quenched from the melt with the learned potential PET-MAD, which also gave the vibrations, and relaxed with its cell in r²SCAN (our DFT code). The gap with vibrations is from one snapshot, so its difference from the gap at rest is noisy. A gap is at Γ. It passes over one filled level for every 20 anions, and up to as many empty ones that are spread over fewer than ten atoms. The optical permittivity is from r²SCAN in VASP.", "check_against_measurements": {"summary": "Barriers for holes were compared with 18 photoemission values from three groups, mostly of simple oxides on GaN. A change of insulator within one group's values was 0.63 eV off, against 1.03 eV for predicting no change, but among the metal oxides alone it was hardly better than predicting no change. Barriers for electrons failed the same check (1.6 eV off, no better than no change), and oxynitrides, the interface's own dipole and the other properties are unchecked.", "properties": {"barrier for holes": {"bar": "missed, with an error in a change of 0.63 eV, where 0.5 was allowed and predicting no change gives 1.03", "least_change_taken_as_resolved": "0.65 eV"}}, "failed": {"barrier for electrons": "an error in a change of 1.63 eV, against a bar of 0.50 and 1.60 for predicting no change"}}, "caveats": ["The hybrid's gaps of these glasses can miss those of real films by about 2 eV either way. Silica's is 9.9 eV against a measured 8.9 (Afanas'ev and Stesmans, 2000), and MgO's barriers on GaN are 2.3 eV for holes and 0.1 for electrons, against a measured 1.2 and 2.8 (Supardan and colleagues, 2019)."], "caution": "Some of these results are doubtful; see the notes after them.", "quench_ps": 15.3, "partly_crystallised": false, "density_g_cm3": 4.009, "optical_permittivity_zz": 4.504, "gap_ev": {"r2scan": 3.137, "hse06": 4.377, "dielectric_dependent_pbe0": 4.867, "dielectric_dependent_pbe0_with_vibrations": 4.763}, "cations": {"Ti": {"anions_around": 5.37, "median_bond_angstrom": 1.925}, "Zn": {"anions_around": 4.0, "median_bond_angstrom": 1.978}}, "largest_force_left_ev_angstrom": 0.022, "structure_from_learned_potential": {"lattice_angstrom": [[11.481, 0.0, 0.0], [0.0, 11.481, 0.0], [0.0, 0.0, 11.481]], "sites_fractional": [["Ti", 0.6821, 0.96, 0.321], ["O", 0.3577, 0.9767, 0.4785], ["Ti", 0.4565, 0.528, 0.366], ["O", 0.9632, 0.9781, 0.3067], ["O", 0.9003, 0.7175, 0.6426], ["O", 0.757, 0.1371, 0.8221], ["O", 0.9561, 0.2079, 0.2995], ["Ti", 0.9325, 0.0785, 0.1741], ["O", 0.8404, 0.8485, 0.9252], ["Ti", 0.1286, 0.6619, 0.9433], ["O", 0.2239, 0.5996, 0.5727], ["O", 0.2455, 0.9167, 0.2198], ["O", 0.3574, 0.2714, 0.0351], ["O", 0.6848, 0.2733, 0.6369], ["Zn", 0.783, 0.9825, 0.8443], ["O", 0.5786, 0.9657, 0.1599], ["O", 0.599, 0.5371, 0.9856], ["O", 0.4761, 0.6244, 0.7751], ["O", 0.2999, 0.766, 0.3937], ["O", 0.156, 0.8293, 0.5756], ["O", 0.1156, 0.3313, 0.4051], ["O", 0.5782, 0.0803, 0.9726], ["O", 0.8033, 0.6025, 0.3688], ["O", 0.9875, 0.6424, 0.8652], ["O", 0.139, 0.0635, 0.9343], ["Ti", 0.7324, 0.5174, 0.9083], ["Zn", 0.3885, 0.2517, 0.42], ["O", 0.3474, 0.1847, 0.8036], ["Ti", 0.2631, 0.4074, 0.0325], ["Ti", 0.9351, 0.0796, 0.4356], ["Zn", 0.9225, 0.8073, 0.0678], ["O", 0.3429, 0.4312, 0.4336], ["Zn", 0.2403, 0.0095, 0.358], ["O", 0.6045, 0.2112, 0.1899], ["O", 0.7557, 0.8287, 0.3523], ["O", 0.4999, 0.8123, 0.6119], ["Ti", 0.85, 0.3463, 0.0639], ["Zn", 0.221, 0.0531, 0.7952], ["O", 0.9992, 0.7354, 0.4519], ["O", 0.1034, 0.1352, 0.1498], ["O", 0.2536, 0.6764, 0.8483], ["Ti", 0.0024, 0.8445, 0.6055], ["Ti", 0.1511, 0.24, 0.2643], ["O", 0.2005, 0.3694, 0.1825], ["Zn", 0.0933, 0.5132, 0.2109], ["O", 0.156, 0.5514, 0.0574], ["O", 0.5455, 0.2829, 0.8754], ["O", 0.5053, 0.6671, 0.4317], ["Zn", 0.4891, 0.4572, 0.8525], ["O", 0.3062, 0.2035, 0.5649], ["Ti", 0.8116, 0.5606, 0.2038], ["O", 0.4063, 0.6214, 0.2266], ["O", 0.835, 0.5264, 0.0424], ["Ti", 0.3808, 0.0653, 0.6091], ["Ti", 0.1711, 0.7116, 0.4674], ["Ti", 0.251, 0.3109, 0.748], ["Zn", 0.0893, 0.2159, 0.9747], ["Ti", 0.1129, 0.2158, 0.5568], ["Ti", 0.4897, 0.9342, 0.0273], ["O", 0.9621, 0.9763, 0.0644], ["O", 0.3669, 0.0321, 0.0088], ["Zn", 0.4155, 0.728, 0.8955], ["Ti", 0.5627, 0.9118, 0.7189], ["Ti", 0.5119, 0.5502, 0.1266], ["O", 0.9988, 0.331, 0.0445], ["O", 0.9964, 0.8746, 0.7636], ["O", 0.354, 0.4254, 0.7448], ["O", 0.2855, 0.1772, 0.3071], ["O", 0.3875, 0.4998, 0.0103], ["O", 0.5403, 0.8957, 0.3724], ["O", 0.5174, 0.8767, 0.8705], ["O", 0.7318, 0.5739, 0.5819], ["O", 0.7415, 0.3957, 0.1917], ["O", 0.7764, 0.0139, 0.1973], ["O", 0.8212, 0.183, 0.0816], ["O", 0.1287, 0.1712, 0.7062], ["O", 0.9554, 0.475, 0.5054], ["Ti", 0.6903, 0.274, 0.7983], ["O", 0.6503, 0.6169, 0.1971], ["Zn", 0.6918, 0.4136, 0.5515], ["Zn", 0.2125, 0.0095, 0.0881], ["Zn", 0.3189, 0.593, 0.7124], ["O", 0.5419, 0.0572, 0.6372], ["O", 0.7121, 0.887, 0.723], ["Zn", 0.3345, 0.7779, 0.2065], ["Zn", 0.922, 0.8097, 0.3188], ["O", 0.7711, 0.3331, 0.4063], ["O", 0.5841, 0.4545, 0.4197], ["O", 0.4234, 0.7868, 0.0564], ["O", 0.5519, 0.2289, 0.4099], ["O", 0.7484, 0.6542, 0.8242], ["O", 0.5046, 0.4272, 0.2273], ["O", 0.0994, 0.7993, 0.0085], ["O", 0.9516, 0.2239, 0.5249], ["O", 0.15, 0.5711, 0.3653], ["Ti", 0.44, 0.827, 0.4652], ["Ti", 0.9259, 0.3495, 0.3904], ["O", 0.9322, 0.9712, 0.5487], ["O", 0.9071, 0.7006, 0.1879], ["Zn", 0.6244, 0.6192, 0.7007], ["O", 0.6555, 0.4527, 0.7756], ["Ti", 0.6697, 0.1052, 0.1048], ["O", 0.1614, 0.3735, 0.6184], ["Ti", 0.1908, 0.4613, 0.4781], ["Ti", 0.8741, 0.6073, 0.5121], ["Zn", 0.0374, 0.9326, 0.9142], ["Ti", 0.6311, 0.3312, 0.3032], ["O", 0.9435, 0.453, 0.2593], ["O", 0.1127, 0.0921, 0.4484], ["O", 0.7537, 0.0646, 0.4245], ["O", 0.7895, 0.3551, 0.9123], ["Ti", 0.436, 0.1794, 0.94], ["Zn", 0.6498, 0.15, 0.5293], ["O", 0.1883, 0.3461, 0.896], ["Zn", 0.6554, 0.6911, 0.3579], ["Ti", 0.8821, 0.7413, 0.8064], ["O", 0.3299, 0.9664, 0.714]]}, "structure_after_r2scan": {"lattice_angstrom": [[11.255, 0.134, -0.139], [0.134, 11.475, -0.028], [-0.139, -0.028, 11.618]], "sites_fractional": [["Ti", 0.676, 0.9636, 0.3189], ["O", 0.355, 0.9734, 0.4823], ["Ti", 0.4479, 0.5284, 0.3598], ["O", 0.9703, 0.9768, 0.3085], ["O", 0.8969, 0.717, 0.6437], ["O", 0.7614, 0.1408, 0.823], ["O", 0.961, 0.2084, 0.2971], ["Ti", 0.9365, 0.0771, 0.1776], ["O", 0.8374, 0.8485, 0.9302], ["Ti", 0.1265, 0.6608, 0.9424], ["O", 0.2214, 0.5956, 0.5739], ["O", 0.2509, 0.9211, 0.2162], ["O", 0.353, 0.2657, 0.036], ["O", 0.6777, 0.2738, 0.6378], ["Zn", 0.7796, 0.9858, 0.8516], ["O", 0.5781, 0.9672, 0.1602], ["O", 0.5963, 0.5435, 0.9847], ["O", 0.4732, 0.6224, 0.7711], ["O", 0.2929, 0.7701, 0.3987], ["O", 0.1551, 0.8235, 0.5881], ["O", 0.1191, 0.3272, 0.4037], ["O", 0.5852, 0.0722, 0.9699], ["O", 0.8032, 0.6037, 0.3704], ["O", 0.982, 0.645, 0.8648], ["O", 0.1363, 0.0627, 0.9302], ["Ti", 0.7321, 0.5208, 0.9103], ["Zn", 0.3883, 0.2554, 0.4189], ["O", 0.3481, 0.1851, 0.8075], ["Ti", 0.2601, 0.4065, 0.0343], ["Ti", 0.9386, 0.078, 0.4375], ["Zn", 0.926, 0.806, 0.071], ["O", 0.3394, 0.4304, 0.4304], ["Zn", 0.2401, 0.0092, 0.3557], ["O", 0.6001, 0.2159, 0.1825], ["O", 0.7534, 0.8312, 0.3477], ["O", 0.5109, 0.8049, 0.6098], ["Ti", 0.85, 0.3467, 0.0671], ["Zn", 0.2296, 0.0496, 0.8003], ["O", 0.9955, 0.7374, 0.4564], ["O", 0.1058, 0.1363, 0.1461], ["O", 0.2528, 0.6746, 0.8507], ["Ti", 0.9982, 0.8436, 0.6114], ["Ti", 0.1517, 0.2448, 0.2579], ["O", 0.2075, 0.3746, 0.1864], ["Zn", 0.0954, 0.52, 0.211], ["O", 0.1525, 0.5507, 0.057], ["O", 0.5479, 0.2827, 0.8824], ["O", 0.5033, 0.6674, 0.4243], ["Zn", 0.4876, 0.4581, 0.8557], ["O", 0.31, 0.2033, 0.5599], ["Ti", 0.8139, 0.5622, 0.2054], ["O", 0.3952, 0.6248, 0.2234], ["O", 0.835, 0.5272, 0.0467], ["Ti", 0.3822, 0.064, 0.6081], ["Ti", 0.168, 0.7126, 0.4725], ["Ti", 0.2457, 0.3123, 0.7523], ["Zn", 0.088, 0.2162, 0.9727], ["Ti", 0.1195, 0.213, 0.5564], ["Ti", 0.4958, 0.9283, 0.0244], ["O", 0.9651, 0.9741, 0.0687], ["O", 0.3694, 0.0269, 0.0031], ["Zn", 0.4191, 0.7291, 0.8902], ["Ti", 0.5633, 0.9083, 0.7181], ["Ti", 0.5072, 0.5595, 0.1233], ["O", 0.0027, 0.3312, 0.053], ["O", 0.9876, 0.8778, 0.7663], ["O", 0.3522, 0.4226, 0.7493], ["O", 0.2842, 0.1744, 0.3078], ["O", 0.3853, 0.4961, 0.0093], ["O", 0.5351, 0.896, 0.3711], ["O", 0.5219, 0.8712, 0.8685], ["O", 0.7349, 0.5655, 0.5828], ["O", 0.7407, 0.397, 0.1919], ["O", 0.7777, 0.0188, 0.2021], ["O", 0.8228, 0.1831, 0.0827], ["O", 0.1356, 0.1682, 0.7038], ["O", 0.9674, 0.477, 0.5004], ["Ti", 0.6903, 0.2774, 0.7992], ["O", 0.6488, 0.6208, 0.1946], ["Zn", 0.6884, 0.4087, 0.5469], ["Zn", 0.2158, 0.0122, 0.0844], ["Zn", 0.3126, 0.5901, 0.7149], ["O", 0.5465, 0.0532, 0.6325], ["O", 0.7175, 0.8854, 0.7284], ["Zn", 0.3358, 0.7816, 0.2017], ["Zn", 0.9228, 0.8113, 0.32], ["O", 0.772, 0.3345, 0.4056], ["O", 0.5812, 0.4551, 0.414], ["O", 0.4357, 0.7791, 0.0547], ["O", 0.5543, 0.2298, 0.403], ["O", 0.7413, 0.655, 0.8227], ["O", 0.5009, 0.4344, 0.2226], ["O", 0.1011, 0.7979, 0.0095], ["O", 0.9538, 0.2248, 0.5201], ["O", 0.1484, 0.5739, 0.3664], ["Ti", 0.4405, 0.8246, 0.4657], ["Ti", 0.9292, 0.3486, 0.3888], ["O", 0.9304, 0.9721, 0.549], ["O", 0.9105, 0.6998, 0.1906], ["Zn", 0.621, 0.6143, 0.695], ["O", 0.6543, 0.4529, 0.7784], ["Ti", 0.6719, 0.1069, 0.1052], ["O", 0.1599, 0.3715, 0.6185], ["Ti", 0.183, 0.4617, 0.4783], ["Ti", 0.8744, 0.6061, 0.5138], ["Zn", 0.0328, 0.9329, 0.9162], ["Ti", 0.6291, 0.3338, 0.2989], ["O", 0.9461, 0.4532, 0.2594], ["O", 0.1156, 0.0842, 0.4554], ["O", 0.7528, 0.0656, 0.422], ["O", 0.7912, 0.3573, 0.9155], ["Ti", 0.4396, 0.1783, 0.9419], ["Zn", 0.6511, 0.1502, 0.5285], ["O", 0.1812, 0.3479, 0.8963], ["Zn", 0.6527, 0.6945, 0.3522], ["Ti", 0.8716, 0.7458, 0.8054], ["O", 0.343, 0.9661, 0.7176]]}, "notes_on_the_results": {"known_limit": "Against 12 measured cases on GaN and SiC, ten of this method's conduction edges were within about 0.8 eV, as often high as low. MgO's was about 3 eV too low, and that of an oxide of Al and Ti 1.5 eV too high. So a change in the barrier for electrons between insulators was no better than predicting none. "}, "run_times": ["r²SCAN and HSE06 on the channel's crystal in our DFT code (4 atoms): 11 s on 16 vCPUs (Intel Xeon).", "melt, quench and vibrations of the glass with PET-MAD, 6 runs (117 atoms): 964 to 1,126 s each on 4 vCPUs (Intel Xeon).", "r²SCAN relaxation of the glass in our DFT code, 6 runs (117 atoms): 205 to 996 s each on 16 vCPUs (AMD EPYC, Intel Xeon).", "levels of the glass in our DFT code, once with HSE06 and twice with dielectric-dependent PBE0, 6 runs (117 atoms): 366 to 647 s each on 16 vCPUs (AMD EPYC, Intel Xeon).", "melt and quench of the insulator on the channel with PET-MAD, 10 runs (294 atoms): 1,125 to 1,702 s each on 16 vCPUs (AMD EPYC).", "r²SCAN relaxation of the stack in our DFT code, 10 runs (384 atoms): 372 to 814 s each on 16 vCPUs (AMD EPYC, Intel Xeon)."]}